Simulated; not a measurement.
{"formula": "PNF2", "space_group": "Cmc2_1", "property": "point defect", "of": {"defect": "interstitial Li"}, "method": {"name": "HSE06 supercell at one k-point, with the atoms held where r²SCAN+rVV10 left them after a search in PBEsol, and corrected for its size", "program": "VASP 6.6.1, with our DFT code for the band gap and the permittivities, and pydefect 0.10.1 for the correction"}, "notes": ["Charges from +1 to −1 were calculated, in a supercell of 64 atoms whose images lie 9.8 Å apart. There, at one mean-value k-point, away from Γ, VASP relaxed seven defect structures with PBEsol, and then, with r²SCAN+rVV10, the best at each charge that the defect held. A relaxation stops, often at its first step in the second functional, once it is predicted to gain under 4 meV more in the first or 8 meV in the second, and that gain is counted. One that runs out of steps may have up to 50 meV left. The size correction (after Kumagai and Oba) uses a static permittivity of 2.6 to 4.9 by axis.", "Only its likeliest places were calculated, so a lower one may have been missed. Only the nearest neighbours are listed, so longer bonds may be left out.", "The remaining notes are on the crystal's structure and ground state.", "The gap of a halide in r²SCAN+rVV10 is typically 25 to 35% too narrow, by our tests."], "caution": "Some of these results are doubtful; see the notes after them.", "structure": {"cell": {"a": 8.373, "b": 5.143, "c": 4.907}, "sites": [["P", "4a", 0, 0.144, 0], ["N", "4a", 0, 0.0999, 0.3135], ["F", "8b", 0.1399, 0.3279, 0.9304]], "relaxed_in": "r²SCAN+rVV10", "starting_structure": "a calculated one from the Materials Project"}, "values": {"host_band_gap_eV": 7.66, "stable_charges": [1], "further_charges_may_be_stable": true, "transition_levels": []}, "ground_state": {"method": "r²SCAN+rVV10", "program": "our DFT code", "energy_above_hull_meV_per_atom": 0, "magnetic_order": "none"}, "notes_on_the_results": {"notes": ["VASP then ran HSE06 on three of the defect's structures and on the perfect cell, with the atoms held. Those are the states that were stable in r²SCAN or might become so, and the hybrid hasn't tested any other charge. The valence-band top is the perfect cell's highest level, moved by r²SCAN's step from its k-point to the true top, and the gap of 7.7 eV is HSE06's by our DFT code.", "The study in r²SCAN has these doubts. A charge more negative than 0 would be unusual for this defect, and isn't counted. Whether a charge more negative than +1 is stable isn't known, since that turns on an energy that this method can't give. The hybrid ran only on its structures, so a level beside a charge of −1 isn't settled here either.", "As the Fermi level rises through the gap, the defect's charge seems to go from +1 to −1. (+1/−1) isn't settled, and came out 4.64 eV above the valence-band top and 3.02 eV below the conduction-band bottom. It takes more than one electron at once (negative U), and there the charge 0 lies 0.74 eV higher.", "Counting from the valence-band top, the study from r²SCAN+rVV10's energies, in the same gap, has (+1/−1) at 4.60 eV. Not all of that study's levels are settled.", "At a charge of +1, it has 3 F at 1.86 to 2.09 Å and 1 N at 2.06 Å. At a charge of −1, it has 3 F at 1.76 to 1.90 Å and 1 N at 2.02 Å, and one F atom has moved 2.0 Å off its site.", "At a charge of 0 at least one starting structure didn't settle, or rearranged the whole cell, and is left out. At a charge of −1 the defect has more electrons than its kind usually holds. The extra electrons may be trapped on the host's atoms beside it, and no run shows whether they would be lower if trapped far away.", "HSE06 often makes so wide a gap too narrow, by a few tenths of an eV or, in the widest, by over 2 eV, so levels may lie further from one edge or both than is given, and one just inside the true gap may be missed."], "on_the_method": {"known_error": "This sort of defect wasn't checked systematically, but donors' levels deeper than 0.1 eV were 0.3 eV from measured ones on average, and anion vacancies' 0.5 eV."}}, "run_times": {"this_property": ["Our DFT code, r²SCAN single point, 2 runs (8 atoms): 6 s (96 k-points) and 10 s (392 k-points) on 4 vCPUs (AMD EPYC).", "Our DFT code, r²SCAN single point with band energies, 2 runs (8 atoms, 96 k-points): 6 s (bands at 12 k-points) and 12 s (bands at 113 k-points) on 4 vCPUs (AMD EPYC).", "Our DFT code, HSE06 single point with band energies (8 atoms, 64 k-points, bands at 3 k-points): 26 s on 16 vCPUs (AMD EPYC).", "Our DFT code, r²SCAN single point with band energies (8 atoms, 180 k-points, bands at 4 k-points): 5 s on 4 vCPUs (AMD EPYC).", "Our DFT code, r²SCAN DFPT Γ-point phonons, permittivity and Born charges with their ground state (8 atoms, 96 k-points, further k-points of its own for the field's response): 13 s on 16 vCPUs (AMD EPYC).", "pydefect, finite-size charge corrections, 9 runs: 2 to 3 s each on 4 vCPUs (AMD EPYC), summing to 19 s.", "Its runs, timed or not, include those on the perfect crystal, and the semilocal search for the defect's structures."]}}